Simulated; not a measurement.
{"formula": "DyMoO4Cl", "space_group": "C2/m", "property": "point defect", "of": {"defect": "Pm on Dy's site"}, "method": {"name": "DD-RSH-CAM supercell at one k-point, with the atoms held where r²SCAN left them after a search in PBEsol, and corrected for its size, with the 4f electrons of Pm held in the core, as many as Pm³⁺ has", "program": "VASP 6.6.1, with our DFT code for the band gap and the permittivities, and pydefect 0.10.1 for the correction", "known_error": "This sort of defect wasn't checked systematically, but donors' levels deeper than 0.1 eV were 0.4 eV from measured ones on average, and anion vacancies' 0.2 eV; any level at which the 4f shell of Pm gains or loses an electron is missing, and so is any charge that needs one."}, "notes": ["Charges from +2 to −2 were calculated, in a supercell of 56 atoms whose images lie 9.9 Å apart. There, at one mean-value k-point, away from Γ, VASP relaxed 17 defect structures with PBEsol, and then, with r²SCAN, the best at each charge that the defect held. A relaxation stops, often at its first step in the second functional, once it is predicted to gain under 4 meV more in the first or 8 meV in the second, and that gain is counted. One that runs out of steps may have up to 50 meV left. The size correction (after Kumagai and Oba) uses a static permittivity of 8.2 to 9.9 by axis.", "The 4f electrons of Pm are held in the core, so any band edge, level or trapping that they would bring is left out.", "An electron that might trap itself beside it wasn't sought. Only the nearest neighbours are listed, so longer bonds may be left out.", "The remaining notes are on the crystal's structure and ground state.", "Dy is calculated as trivalent, with its 4f electrons held in the core, so their moment and levels are left out. Its PAW file is pslibrary's, regenerated with an added f projector that was set by agreement with VASP.", "The gap in r²SCAN is usually too narrow, but the 4f levels that are left out, above all Pr's and Tb's, can really lie inside a wide gap, and make the real one narrower still."], "caution": "Some of these results are doubtful; see the notes after them.", "structure": {"cell": {"a": 10.223, "b": 7.224, "c": 6.82, "beta": 107.25}, "sites": [["Dy", "4i", 0.2229, 0, 0.1105], ["Mo", "4i", 0.3625, 0, 0.7315], ["O", "4i", 0.2953, 0, 0.4654], ["O", "4i", 0.4584, 0, 0.2007], ["O", "8j", 0.1997, 0.3106, 0.1529], ["Cl", "4i", 0.0092, 0, 0.7636]], "relaxed_in": "r²SCAN", "starting_structure": "a calculated one from the Materials Project"}, "values": {"host_band_gap_eV": 5.23, "stable_charges": null, "transition_levels": [{"charges": "+1/0", "above_valence_band_eV": null, "below_conduction_band_eV": null}]}, "ground_state": {"method": "r²SCAN", "program": "our DFT code", "energy_above_hull_meV_per_atom": 0, "magnetic_order_without_4f_moments": "none"}, "notes_on_the_results": {"notes": ["VASP then ran DD-RSH-CAM on three of the defect's structures and on the perfect cell, with the atoms held. Those are the states that were stable in r²SCAN or might become so, and the hybrid hasn't tested any other charge. The valence-band top is the perfect cell's highest level, moved by r²SCAN's step from its k-point to the true top, and the gap of 5.2 eV is DD-RSH-CAM's by our DFT code. The 4f electrons of Dy are held in the core, so any band edge, level or trapping that they would bring is left out. DD-RSH-CAM's share of exact exchange falls from 100% at short range to 28% at long range, which is the inverse of the crystal's electronic permittivity, and is half way between at 0.4 Å. Where a band edge is made of d levels whose shell isn't full, DD-RSH-CAM's gap can be far too wide: by 1 to 3 eV in the monoxides from MnO to NiO (Liu et al., 2020, J. Phys.: Condens. Matter 32, 015502). In our tests it is 0.7 eV too wide in TiO₂, whose shell is empty, and in LiCoO₂, whose cobalt has no moment, it is 6.5 eV where HSE06 gives 4.2.", "The study in r²SCAN has these doubts. A hole traps itself beside it by 0.90 eV, and in the perfect crystal by 0.85 eV, so the defect hardly binds it, and the energy and levels at a charge of +1 aren't counted. The hybrid ran only on its structures, so a level beside a charge of +1 isn't settled here either.", "As the Fermi level rises through the gap, the defect's charge seems to go from +1 to 0. (+1/0) isn't settled, and came out 1.24 eV above the valence-band top and 3.99 eV below the conduction-band bottom. No negative state was found to be stable in the gap.", "Counting from the valence-band top, the study from r²SCAN's energies, in HSE06's gap of 3.8 eV, has (+1/0) at 0.90 eV. That puts (+1/0) 2.90 eV below HSE06's conduction-band bottom. That study's energy at a charge of +1 isn't plain r²SCAN's, whose self-interaction tends to spread a carrier. The trapped hole's energy is taken from its orbital, as calculated in the same structure without that carrier. Not all of that study's levels are settled.", "At a charge of 0, it has 6 O at 2.34 to 2.59 Å and 2 Cl at 2.76 to 2.79 Å, where Dy had 6 O at 2.28 to 2.56 Å and 2 Cl at 2.70 to 2.75 Å. At a charge of +1, with one unpaired electron and 95% of the atoms' spin on two Cl, it has 6 O at 2.34 to 2.62 Å and 2 Cl at 2.77 Å, where Dy had 6 O at 2.28 to 2.56 Å and 2 Cl at 2.70 to 2.75 Å.", "With self-interaction taken out, the study in r²SCAN traps a hole 0.90 eV from the valence-band top, at a charge of +1. Methods can differ by half an eV or more on such a carrier, even on one structure."]}, "run_times": {"this_property": ["Our DFT code, r²SCAN DFPT permittivity and Born charges with their ground state (14 atoms, 48 k-points): 77 s on 16 vCPUs (AMD EPYC).", "Our DFT code, RPA@r²SCAN dielectric matrix at one q-point with its ground state (14 atoms, 4 k-points, 1,003 empty bands, 150 eV screening cutoff): 14 s on 16 vCPUs (AMD EPYC).", "Our DFT code, DD-RSH-CAM single point (14 atoms, 48 k-points): 39 s on 16 vCPUs (AMD EPYC).", "Our DFT code, DD-RSH-CAM's screened stand-in single point with band energies (14 atoms, 48 k-points, bands at 5 k-points): 86 s on 16 vCPUs (AMD EPYC).", "Our DFT code, r²SCAN single point (14 atoms, 48 k-points): 18 s on 4 vCPUs (Intel Xeon).", "Our DFT code, HSE06 single point with band energies (14 atoms, 48 k-points, bands at 5 k-points): 2.0 min on 16 vCPUs (Intel Xeon).", "Our DFT code, r²SCAN single point with band energies (14 atoms, 84 k-points, bands at 4 k-points): 22 s on 4 vCPUs (Intel Xeon).", "Our DFT code, r²SCAN DFPT Γ-point phonons, permittivity and Born charges with their ground state (14 atoms, 48 k-points): 9.4 min on 16 vCPUs (Intel Xeon).", "pydefect, finite-size charge corrections, 22 runs: 2 to 4 s each on 4 vCPUs, summing to 53 s.", "Its runs, timed or not, include those on the perfect crystal, and the semilocal search for the defect's structures."]}}